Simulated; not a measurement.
{"formula": "Mg5Pt10Si16", "space_group": "F-43m", "property": "relaxed structure and formation energy", "method": {"name": "r²SCAN", "program": "our DFT code", "known_error": "On alloys and other crystals with few anions or none in our tests, it missed measured formation enthalpies by 0.05 eV per atom and volumes by 1.5% on average. Its competing phases and elements may have used one too. Put on one zero, their energies agreed within 0.13 meV per atom in nine of ten, but about one magnetic run in fifty ended in another state."}, "notes": ["A learned potential took the relaxation's first steps, and DFT finished it. No distortion of lower symmetry was looked for, except any that an order of spins or orbitals brings, so the crystal may be unstable against one.", "The values with spin–orbit coupling rest on a further run, with no atom moved. All the others leave it out. In our tests on six compounds, our DFT code and VASP differed by 0.01 eV per atom on average in the coupling's effect on the formation energy.", "The hull is built from a list of measured and predicted phases of these elements, in the same method. Most of those were relaxed by a learned potential and then loosely by DFT, which in a few left the potential's cell as it was.", "In our tests the cohesive energies of 22 transition metals missed by 0.4 eV per atom on average, and a compound carries its elements' errors in proportion.", "The states at the Fermi level are averaged over about 0.1 eV.", "A label such as Mg1 counts that element's sites, in the structure's order.", "The formation energy is relative to hcp Mg, fcc Pt and diamond Si.", "Our list of phases has no other structure of this formula, so none was compared."], "values": {"formation_energy_eV_per_atom": -0.624, "energy_above_hull_meV_per_atom": 0, "cohesive_energy_eV_per_atom": 5.14, "band_gap_eV": 0.0, "states_at_fermi_level_per_eV_per_atom": 0.17, "unenhanced_sommerfeld_coefficient_mJ_per_K2_per_mol_of_atoms": 0.4, "density_g_per_cm3": 8.36, "volume_Å3_per_atom": 16.16, "magnetic_order": "none", "formation_energy_with_spin_orbit_eV_per_atom": -0.608, "band_gap_with_spin_orbit_eV": 0.0, "states_at_fermi_level_with_spin_orbit_per_eV_per_atom": 0.16, "dimensions_of_bonding": 3, "is_polar": false, "nearest_neighbours_Å": {"Si–Si": 2.37, "Pt–Si": 2.38, "Mg–Pt": 2.76}, "neighbours": {"Mg1": "10 Pt (4 at 2.76 and 6 at 3.38 Å) and 12 Si at 3.32 Å", "Mg2": "6 Pt (3 at 2.79 and 3 at 2.95 Å), 9 Si at 3.25 Å and 3 Mg at 3.34 Å", "Pt1": "3 Si at 2.38 Å, 4 Mg (1 at 2.76 and 3 at 2.79 Å) and 3 Pt at 2.88 Å", "Pt2": "6 Si (2 at 2.39 and 4 at 2.61 Å), 2 Pt at 2.88 Å and 3 Mg (2 at 2.95 and 1 at 3.38 Å)", "Si1": "3 Pt at 2.39 Å, 3 Si at 2.57 Å and 3 Mg at 3.25 Å", "Si2": "3 Si (1 at 2.37 and 2 at 2.48 Å), 3 Pt (1 at 2.38 and 2 at 2.61 Å) and 3 Mg (2 at 3.25 and 1 at 3.32 Å)"}, "lowest_mixture_of_other_formulas": [{"formula": "Mg4Pt7Si6", "space_group": "Im-3m", "share_of_atoms": 0.685, "formation_energy_eV_per_atom": -0.824, "structure_is_by_analogy": true}, {"formula": "Si", "share_of_atoms": 0.234}, {"formula": "PtSi", "space_group": "Pnma", "share_of_atoms": 0.081, "formation_energy_eV_per_atom": -0.69, "structure_is_from": "the Materials Project"}], "energy_above_that_mixture_meV_per_atom": -4}, "measured": ["Measured at an unlisted temperature: a = 12.569 Å (Zeitschrift für Naturforschung B 57, 1346, 2002; COD 7222197). The relaxed volume is 0.9% larger. In the measured cell, the relaxed fractional coordinates put every atom within 0.05 Å of its measured place.", "Measured: volume 16.01 Å³/atom (diffraction)."], "structure": {"cell": {"a": 12.607}, "sites": [["Mg", "4a", 0, 0, 0], ["Mg", "16e", 0.3437, 0.3437, 0.3437], ["Pt", "16e", 0.1264, 0.1264, 0.1264], ["Pt", "24f", 0.268, 0, 0], ["Si", "16e", 0.5721, 0.5721, 0.5721], ["Si", "48h", 0.1834, 0.1834, 0.9559]], "relaxed_in": "r²SCAN", "before_relaxation": {"source": "a measured one from the Crystallography Open Database", "space_group": "F-43m", "cell": {"a": 12.569}, "sites": [["Mg", "4a", 0, 0, 0], ["Mg", "16e", 0.3457, 0.3457, 0.3457], ["Pt", "16e", 0.1266, 0.1266, 0.1266], ["Pt", "24f", 0.2652, 0, 0], ["Si", "16e", 0.5718, 0.5718, 0.5718], ["Si", "48h", 0.1836, 0.1836, 0.956]]}}, "notes_on_the_results": {"notes": ["The relaxed crystal is itself among the listed phases, one from the Materials Project, and the Materials Project or the COD lists a sample in its space group.", "No lower state came from starting with parallel spins."]}, "run_times": {"relaxation_and_ground_state": ["The learned potential PET-MAD, first guess at the structure, which DFT may not use (31 atoms): 13 s on 4 vCPUs (Intel Xeon).", "Our DFT code, r²SCAN single point, 2 runs (31 atoms): 10 s (4×4×4 k-mesh, light settings) and 16 s (3×3×3 k-mesh, spin-polarised) on 4 vCPUs (AMD EPYC).", "Our DFT code, r²SCAN single point, 3 runs (31 atoms): from 11 s (4×4×4 k-mesh, spin-polarised, light settings) to 14 s (6×6×6 k-mesh) on 16 vCPUs (AMD EPYC), summing to 38 s.", "Our DFT code, r²SCAN relaxation (31 atoms, 5×5×5 k-mesh, 5 steps): 20 s on 16 vCPUs (AMD EPYC).", "Our DFT code, r²SCAN single point with band energies (31 atoms, 5×5×5 k-mesh, bands at 32 k-points): 26 s on 16 vCPUs (AMD EPYC).", "Our DFT code, r²SCAN single point with density of states (31 atoms, 4×4×4 k-mesh, 8×8×8 k-mesh for the density of states): 23 s on 16 vCPUs (AMD EPYC).", "Our DFT code, r²SCAN+SOC single point with density of states (31 atoms, 4×4×4 k-mesh, 8×8×8 k-mesh for the density of states): 61 s on 16 vCPUs (AMD EPYC).", "Together these used 47 vCPU-minutes."]}}